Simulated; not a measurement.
{"step": "PtF6* + Al* → PtF5* + AlF*", "face": "Pt(111)", "about": "Part of a network of reactions for the thermal atomic layer deposition of Pt on itself. The slab was cut from the crystal at rev-vdW-DF2's lattice (a = 3.954 Å), and is 6.8 Å thick, with its lowest 50% of atoms held. In rev-vdW-DF2's tests of this slab with Cl, CO and an adatom, a finer k-mesh than the energies' moved an energy of adsorption by up to 0.02 eV (1.5%), a wider cell (where the site was the same) by 0.03 eV (1.7%), and more held layers by 0.04 eV (2.7%), where the percentages are of those energies' mean size.", "method": "Plane-wave PAW DFT in our DFT code. rev-vdW-DF2 made the structures and vibrations, from starts that learned potentials proposed, and r²SCAN+rVV10, optB88-vdW and RPBE are single points on those structures. optB88-vdW is close kin to rev-vdW-DF2, so their agreement shows little, and RPBE has no dispersion, so it binds large fragments too weakly. A star marks what is adsorbed. Each fragment is alone in its cell on a clean face, where a film that grows is crowded and rough. Energies are electronic, with no zero-point energy unless they say so. The slab is Pt76, with its lowest 38 atoms held, in a cell of 1.29 nm² by 25 Å, with a dipole correction. Its k-mesh is 2×2 shifted for structures and 3×3 shifted for energies, which are extrapolated from a Gaussian smearing of 0.2 eV. Each energy had a search for lower electronic states. rev-vdW-DF2's also tested for a magnet, and the other methods have spin only where it found one. Wavenumbers are with the slab held still, so by the reduced mass the stretch of a bond to one of its atoms is too low, by up to about half where that atom is much the lighter. Reactants and products are each at their lowest found, and apart, from runs that aren't among those timed here. For a metal complex that any cycle doses, a whole silane, H2, O2, O3 and N2O, that is only among the forms in which it lands from the gas. Atoms count as bonded within 1.22 times the sum of their covalent radii plus 0.1 Å, and hollows of different stacking aren't told apart.", "search": "The learned potential PET-MAD began 18 scans and 40 guesses with the bonds half made, and refined the lowest, which it also tried at 24 other places. Another learned potential climbed from 32 copies of the lowest tops. DFT tried 2 of the lowest paths, and a lower one may exist. Moves between sites and conformers are taken to be faster than the step. One calculator jumped between all these structures, which is the likely cause of any warning on its trajectory's energy.", "known_errors": ["Against 15 barriers of small molecules on Ru, Rh, Ir and NiAl, derived from measurements (three are those of functionals that match molecular beams, one of them RPBE), the mean absolute error was 0.41 eV (46% of the mean size) in rev-vdW-DF2, 0.50 (55%) in r²SCAN+rVV10, 0.35 (39%) in optB88-vdW and 0.16 (18%) in RPBE. On average rev-vdW-DF2 put the 7 from the gas 0.56 eV (77%) too low, the 5 splittings on the surface 0.29 eV (31%) too low and the 3 recombinations 0.28 eV (22%) too high. In rev-vdW-DF2, 29 differences between them of over 0.2 eV (0.87 on average) were 58% off, and 86% had the right sign. So rev-vdW-DF2 missed our pass mark (0.2 eV and 25%, with differences under 50% off and 85% right in sign). RPBE met it. Trends between faces are barely tested. No measured case had a halogen, a precursor or a large ligand, or was on Mo or a silicide.", "In all 26 whole reactions that were checked against tabulated enthalpies (of metal halides, carbonyls and RuO₄), all four methods put the way from the gaseous precursor to the film too far uphill, by a mean 1.6 to 1.9 eV a molecule (47% to 57% of the mean size). Their spread doesn't show this error, and how it's shared among the steps is unknown.", "A random 162 steps were searched again on PET-MAD alone, about three times as hard and from another seed. In rev-vdW-DF2 its top was over 0.1 eV lower (about 14% of a typical barrier) in 24, and that much higher in 11. Only 10 of the lower ones were converged saddles that lead to the products, and those were at most 0.5 eV lower.", "As a test of the program alone, VASP made r²SCAN+rVV10 single points on the same structures for 1099 steps of smaller fragments without spin. Its barriers differed from our DFT code's by a mean 0.004 eV (0.6% of their mean size), and by at most 0.03."], "outcome": "In DFT a rough band between a minimum of the reactants and one of the products showed no saddle above both, so the top is the highest minimum on it.", "top_above_the_reactants_eV": {"rev-vdW-DF2": -0.28, "r²SCAN+rVV10": -0.25, "optB88-vdW": -0.3, "RPBE": -0.25, "range": "0.05 eV, 19% of their mean size (0.05 eV without RPBE)"}, "reaction_energy_eV": {"rev-vdW-DF2": -3.09, "r²SCAN+rVV10": -3.24, "optB88-vdW": -3.11, "RPBE": -3.02, "range": "0.22 eV, 7% of their mean size (0.15 eV without RPBE)", "signs": "agree"}, "rates": {"about": "By transition-state theory, at kT/h over the highest in free energy of the top and the two sides, with no tunnelling, diffusion or count of equivalent paths. Where two fragments meet, a constant is per site, and is to be multiplied by both coverages. The adsorbate's atoms vibrate harmonically on a rigid slab, with imaginary modes and those under 50 cm⁻¹ raised to that, which understates the entropy of what is loosely bound.", "°C": [200, 300, 400], "forward": "In every method its free energy only falls, so it's at the theory's ceiling of kT/h, about 1e13 per s.", "backward": {"rev-vdW-DF2_zero_point_change_to_the_top_eV": 0.01, "rev-vdW-DF2_prefactor_over_the_top_at_300_°C_per_s": "3.5e+12", "log10_rate_constant_per_s": {"rev-vdW-DF2": [-20.6, -14.7, -10.6], "r²SCAN+rVV10": [-22.1, -16.0, -11.8], "optB88-vdW": [-20.8, -15.0, -10.8], "RPBE": [-19.8, -14.1, -10.1], "range": [2.3, 1.9, 1.7], "range_without_RPBE": [1.5, 1.3, 1.2]}}}, "in_rev-vdW-DF2": {"apart": {"PtF6*": "F to 1 Pt (×3)", "Al*": "Al to 3 Pt", "AlF*": "Al to 3 Pt", "PtF5*": "Pt to 1 Pt; F to 1 Pt (×2)"}, "along_the_path": {"before": {"eV_against_the_top_on_the_structures_mesh": 0.0, "parting_Pt1–F4_Å": 1.92, "forming_F4–Al8_Å": 3.81, "bonded": "F to 1 Pt (×3); Al to 3 Pt"}, "top": {"eV_against_the_top_on_the_structures_mesh": 0.0, "parting_Pt1–F4_Å": 1.92, "forming_F4–Al8_Å": 3.81, "bonded": "F to 1 Pt (×3); Al to 3 Pt"}, "after": {"eV_against_the_top_on_the_structures_mesh": -2.03, "parting_Pt1–F4_Å": 4.43, "forming_F4–Al8_Å": 1.64, "bonded": "F to 1 Pt (×3); Al to 3 Pt"}}, "at_the_top": {"bonds_to_the_slab_Å": {"F3–Pt(s)": [2.14], "F5–Pt(s)": [2.17], "F7–Pt(s)": [2.14], "Al8–Pt(s)": [2.41, 2.45, 2.45]}, "own_bonds_Å": {"Pt1–F2": 1.9, "Pt1–F3": 2.02, "Pt1–F4": 1.92, "Pt1–F5": 2.02, "Pt1–F6": 1.9, "Pt1–F7": 2.02}, "bader_charge_e": 0.27, "bader_charges_e": {"Pt1": 1.93, "F2": -0.5, "F3": -0.56, "F4": -0.53, "F5": -0.55, "F6": -0.5, "F7": -0.56, "Al8": 1.53}, "work_function_eV": {"clean": 5.95, "with_it": 7.32}, "d_band_centre_of_the_bonded_atoms_when_clean_eV": -2.18, "largest_move_of_a_slab_atom_Å": 0.11, "wavenumbers_cm-1": "30 35 54 75 97 105 175 177 178 187 212 213 218 219 303 308 325 335 433 448 454 589 613 616", "structure_Å": "Pt1 0.00 0.00 3.26; F2 1.55 0.22 4.34; F3 -1.65 -0.25 2.13; F4 -0.99 1.34 4.21; F5 1.03 -1.38 2.20; F6 -0.66 -1.42 4.34; F7 0.71 1.51 2.13; Al8 -2.75 3.73 1.82; Pt(s) -1.57 -0.31 -0.01; Pt(s) 1.06 -1.41 0.03; Pt(s) 0.76 1.43 -0.01; Pt(s) -1.82 2.47 -0.01; Pt(s) -2.15 5.34 0.08; Pt(s) -4.48 3.60 0.09"}}, "notes": ["PtF6* is taken as it lands from the gas, with no full bond from its Pt to the slab. A form with one may be much lower, and may be the one in which it lands on another face.", "In rev-vdW-DF2, r²SCAN+rVV10, optB88-vdW, RPBE the top lies below the reactants or the products, so the barrier is only the rise to the higher of those."], "notes_on_the_results": {"doubts": ["The minimum just before the top, with the reactants side by side, lies 0.27 eV below them apart, so the barrier from there is that much higher."]}, "run_times": ["a search for a fragment's poses with the learned potential PET-MAD (83 atoms): 979 s on 16 vCPUs (Intel Xeon).", "a search for a step's saddles with the learned potential PET-MAD (84 atoms): 1,971 s on 16 vCPUs (Intel Xeon).", "rev-vdW-DF2 search for a saddle and its ends in our DFT code, with the learned potential PET-MAD choosing the steps (84 atoms): 4,168 s on 16 vCPUs (Intel Xeon).", "rev-vdW-DF2 relaxation of a slab in our DFT code (76 atoms): 85 s on 16 vCPUs (Intel Xeon).", "rev-vdW-DF2 single point on a slab in our DFT code, with a search for lower electronic states, 3 runs (76 to 84 atoms): 26 to 1,730 s each on 16 vCPUs (AMD EPYC, Intel Xeon).", "r²SCAN+rVV10 single point on a slab in our DFT code, with a search for lower electronic states, 2 runs (76 to 84 atoms): 201 to 549 s each on 16 vCPUs (AMD EPYC, Intel Xeon).", "optB88-vdW single point on a slab in our DFT code, with a search for lower electronic states, 2 runs (76 to 84 atoms): 106 to 198 s each on 16 vCPUs (AMD EPYC, Intel Xeon).", "RPBE single point on a slab in our DFT code, with a search for lower electronic states, 2 runs (76 to 84 atoms): 88 to 171 s each on 16 vCPUs (Intel Xeon).", "searches for saddles and their ends with a learned potential, and not DFT (84 atoms): 18 s on one shared H100.", "rev-vdW-DF2 force constants of an adsorbate by finite differences in our DFT code, 2 runs (84 atoms): 493 to 522 s each on 16 vCPUs (AMD EPYC)."]}